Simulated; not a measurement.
{"formula": "Pd8Sb2P", "space_group": "C2/m", "property": "electric field gradients and quadrupole couplings", "method": {"name": "r²SCAN", "program": "dft", "known_error": "In our tests on 74 crystals, 83 quadrupole couplings of various elements lay typically 10% from the measured ones, and within 25% four times in five, though small ones can be far off."}, "notes": ["The gradients are for atoms at rest. Vzz is the tensor's principal value of largest size. A coupling is the size of eQVzz/h, for the isotope's tabulated quadrupole moment Q (Stone, IAEA, INDC(NDS)-0833, 2021). A site's number counts its element's sites in the structure's order.", "Spin–orbit coupling is left out, which can move the gradients at and beside Sb. In our tests it moved some heavy elements' by next to nothing, and Bi's in Bi₂Se₃ by over half."], "caution": "Some of these results are doubtful; see the notes after them.", "values": {"sites": {"Pd1": {"Vzz_1e21_V_per_m2": null}, "Pd2": {"Vzz_1e21_V_per_m2": null}, "Pd3": {"Vzz_1e21_V_per_m2": null}, "Pd4": {"Vzz_1e21_V_per_m2": null}, "Sb": {"Vzz_1e21_V_per_m2": 5.27, "asymmetry": 0.74, "Vzz_axis": "at 47° to its shortest bond (to Pd)", "isotope": "121Sb", "quadrupole_coupling_size_MHz": 69.2, "highest_NQR_line_MHz": 19.1}, "P": {"Vzz_1e21_V_per_m2": 4.15, "asymmetry": 0.3}}}, "structure": {"cell": {"a": 14.677, "b": 4.411, "c": 5.85, "beta": 110.58}, "sites": [["Pd", "4i", 0.1035, 0, 0.4027], ["Pd", "4i", 0.1462, 0, 0.9278], ["Pd", "4i", 0.3024, 0, 0.7469], ["Pd", "4i", 0.4861, 0, 0.2191], ["Sb", "4i", 0.3226, 0, 0.3146], ["P", "2a", 0, 0, 0]], "relaxed_in": "r²SCAN", "starting_structure": "a calculated one from the Alexandria database"}, "ground_state": {"method": "r²SCAN", "program": "dft", "energy_above_hull_meV_per_atom": 36, "magnetic_order": "none"}, "notes_on_the_results": {"notes": ["In 10²¹ V/m², Vzz comes out as +3.3 (asymmetry 0.12) at Pd1, +2.76 (asymmetry 0.04) at Pd2, +2.39 (asymmetry 0.75) at Pd3 and +4.02 (asymmetry 0.06) at Pd4. That isn't given as a value, since it's what is left of large parts that cancel, on which our codes have disagreed.", "By Löwdin's projections, Sb's p orbital along the axis of Vzz holds 1.10 electrons, and the two across it 1.12 each on average. These counts move charge from anions to cations, so they compare only between sites with like neighbours, and to about 0.03 electron. In our tests an imbalance of under 0.2 electron followed the gradient poorly.", "At P, a coarser mesh of k-points may change the gradient by up to a quarter, or by 0.04 × 10²¹ V/m² where it is small."]}, "run_times": {"this_property": ["r²SCAN single point with electric field gradients, 2 runs (11 atoms): 12 s (540 k-points) and 36 s (1,125 k-points) on 16 vCPUs.", "r²SCAN single point (11 atoms, 540 k-points): 25 s on 16 vCPUs (AMD EPYC).", "Together these used 19 vCPU-minutes."]}}